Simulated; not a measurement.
{"formula": "BaFe2As2", "space_group": "I4/mmm", "property": "surface energy and work function", "of": {"face": "(1 0 3)", "termination": "Fe, with As at 0.55 Å beneath it as cut"}, "method": {"name": "r²SCAN on a slab", "program": "dft", "known_error": "In our r²SCAN tests on four faces of Fe and Ni, work functions were 0.25 to 1.0 eV too low, and Fe's mean surface energy matched measurement; other magnets' are untested."}, "notes": ["Those differ slightly, which adds to the error of any difference between the runs, and can by itself fail a check.", "The slab was started in the crystal's magnetic order, and no other was tried at the face.", "The surface stress is rough: in our test on one face of a metal, it went from 0.8 to 1.9 N/m with the mesh and the thickness.", "The moments are sizes, for each element's outermost atoms, however deep those lie. Each is within a sphere whose radius is about 0.4 of its atom's shortest bond, so a change in that bond at the face changes the value by that alone.", "The cut breaks 11.1 Ba–As (3.39 to 3.49 Å), 5.5 Fe–As (2.45 Å) and 5.5 Fe–Fe (2.79 to 2.92 Å) bonds per nm², for the two new faces together.", "The slab is bare and stoichiometric. A learned potential (PET-OMat) chose its cut and starting positions, from which r²SCAN relaxed it. A reconstruction may have been missed, and no other thickness was tried.", "The remaining notes are on the crystal's structure and ground state.", "In square sheets of Fe in tetrahedra, r²SCAN gives moments that are too large, and often a gap. Real crystals with such sheets are mostly metals, with smaller moments or, as in FeSe and LiFeAs, no magnetic order.", "r²SCAN can give a metal moments that are too large, or that the real one lacks, and can choose the wrong order."], "caution": "The crystal's structure or ground state is in some doubt; see the notes after the results.", "values": {"surface_energy_J_per_m2": 0.7, "work_function_eV": 3.55, "tensile_surface_stress_averaged_over_directions_N_per_m": 0.3, "outer_atoms_move_out_from_slab_middle_A": {"Fe": -0.38}, "moment_within_spheres_of_topmost_atoms_μB": {"Fe": 2.95}, "their_moment_within_spheres_in_the_crystal_μB": {"Fe": 2.91}}, "measured": ["Measured on BaFe2As2 (122-type iron arsenide, I4/mmm): work function 1.8 eV ((001) face, photoemission spectroscopy)."], "structure": {"cell": {"a": 4.039, "c": 13.194}, "sites": [["Ba", "2a", 0, 0, 0], ["Fe", "4d", 0, 0.5, 0.25], ["As", "4e", 0, 0, 0.3546]], "relaxed_in": "r²SCAN", "starting_structure": "a measured one from the Crystallography Open Database", "slab": {"atoms": 40, "thickness_A": 11.9, "surface_cell": {"a": 8.08, "b": 9.12, "gamma": 78.9}}}, "ground_state": {"method": "r²SCAN", "program": "dft", "energy_above_hull_meV_per_atom": 0, "magnetic_order": "antiferromagnetic"}, "notes_on_the_results": {"notes": ["The remaining notes are on the crystal's structure and ground state.", "Its volume ends 5% larger than in the measured structure from which it began, which is beyond the usual error.", "In its magnetic order, a distortion strains the crystal by up to 2.2%, which is averaged out in the structure that is given."]}, "run_times": {"this_property": ["The learned potential PET-OMat, first guess at the structure, which DFT may not use (10 atoms): 11 s on 4 vCPUs (Intel Xeon).", "The learned potential PET-OMat, screening and relaxations of candidate slabs, 3 runs (at most 96 atoms): from 57 s (1 face) to 2.9 min (12 faces) on 16 vCPUs (AMD EPYC), summing to 4.9 min.", "r²SCAN relaxation in a fixed cell (20 atoms, 49 k-points, spin-polarised, cell with vacuum, 5 steps): 8.5 min on 4 vCPUs (Intel Xeon Platinum 8488C).", "r²SCAN relaxation in a fixed cell (40 atoms, 20 k-points, spin-polarised, cell with vacuum, 7 steps): 1.9 min on 16 vCPUs (AMD EPYC).", "r²SCAN single point (20 atoms, 100 k-points, spin-polarised, cell with vacuum): 4.3 min on 16 vCPUs (AMD EPYC).", "r²SCAN single point (10 atoms, 10×10×10 k-mesh, spin-polarised): 36 s on 4 vCPUs (AMD EPYC 9R45).", "r²SCAN single point (40 atoms, 42 k-points, spin-polarised, cell with vacuum): 5 s on one H100 GPU.", "r²SCAN single point (10 atoms, 924 k-points, spin-polarised): 47 s on 16 vCPUs (AMD EPYC).", "r²SCAN single point with band energies (20 atoms, 100 k-points, bands at 28 k-points, spin-polarised, cell with vacuum): 3.9 min on 16 vCPUs (AMD EPYC).", "r²SCAN relaxation in a fixed cell, 2 runs (30 atoms, 25 k-points, spin-polarised, cell with vacuum): 2.2 min (6 steps) and 9.7 min (8 steps) on 16 vCPUs (Intel Xeon).", "r²SCAN single point, 3 runs (spin-polarised): from 79 s (10 atoms, 952 k-points) to 3.2 min (30 atoms, 56 k-points, cell with vacuum) on 16 vCPUs, summing to 6.1 min.", "r²SCAN single point with band energies (30 atoms, 56 k-points, bands at 20 k-points, spin-polarised, cell with vacuum): 4.0 min on 16 vCPUs (Intel Xeon).", "Together these used 11 vCPU-hours and 5 s of an H100.", "These runs were for 4 cuts of its faces together."]}}